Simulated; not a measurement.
{"formula": "Ca4Al6O13", "space_group": "I-43m", "property": "doping limits", "method": {"name": "r²SCAN supercells of the charged native defects, at one k-point, corrected for their size, and set against HSE06's band edges", "program": "VASP 6.6.1, with our DFT code for the band edges and the permittivity, and pydefect 0.10.1 for the correction", "known_error": "Where two crystals' limits differed by 0.75 eV or more, the one with the lower value had reached the higher measured carrier density in 26 of 26 p-type pairs, mostly against three oxides, and 36 of 47 n-type ones, and in wide gaps the limits can be too hopeful by 0.7 eV or more."}, "notes": ["The limits are from vacancies of Ca, Al and O; interstitial Ca, Al and O; the antisites O on Ca, O on Al, Ca on O, Al on O, Al on Ca and Ca on Al. Net charges are in brackets, with any spin. With its electrons paired, each is taken at its usual charges, or, if it has none, at growing charges of both signs, up to one that is too great for it, and beyond 4 only as far as its ions' full charges lead. Unpaired electrons are tried where one of those states has a level for them. A listed state needn't be the defect's stable one anywhere in the gap, and at a high charge may include carriers that the host traps beside it. The supercell has 92 atoms, and its images lie 12.4 Å apart. There, at one mean-value k-point, away from Γ, VASP relaxed 80 defect structures with PBEsol, and then, with r²SCAN, each defect's best at each charge that it held. A relaxation stops, often at its first step in the second functional, once it is predicted to gain under 4 meV more in the first or 8 meV in the second, and that gain is counted. One that runs out of steps may have up to 50 meV left. The size correction (after Kumagai and Oba) uses a static permittivity of 6.4.", "A limit is the Fermi level at which the first of these native defects costs nothing, and says nothing of whether a dopant dissolves or is shallow.", "The remaining notes are on the crystal's structure and ground state.", "The gap in r²SCAN is typically 20 to 30% too narrow, by our tests."], "caution": "Some of these results are doubtful; see the notes after them.", "values": {"host_band_gap_eV": 5.56, "p_type_limit_above_valence_band_eV": 1.07, "n_type_limit_below_conduction_band_eV": -0.97, "growth_for_these_limits": "the best for each doping", "are_only_lower_bounds": true}, "structure": {"cell": {"a": 8.795}, "sites": [["Ca", "8c", 0.1538, 0.1538, 0.1538], ["Al", "12d", 0.25, 0.5, 0], ["O", "2a", 0, 0, 0], ["O", "24g", 0.1397, 0.1397, 0.4101]], "relaxed_in": "r²SCAN", "starting_structure": "a calculated one from the Materials Project"}, "ground_state": {"method": "r²SCAN", "program": "our DFT code", "energy_above_hull_meV_per_atom": 38, "magnetic_order": "none"}, "notes_on_the_results": {"notes": ["Aligned by the mean electrostatic potential, HSE06's valence-band top lies 0.78 eV below r²SCAN's, and its conduction-band bottom 0.28 eV above r²SCAN's, whose gap is 4.50 eV with the supercell's settings. The chemical potentials are bounded by the crystal's competing phases, calculated in our DFT code with r²SCAN at 0 K, and by O₂ at 1000 K and 1 bar, with free energies from CODATA and the NIST-JANAF tables. Any lower form of its own formula is ignored. These energies put the crystal 38 meV per atom above its competing phases of other formulas, so it is taken as level with them, which narrows the chemical potentials' range or fixes them.", "p-type limit: 1.07 eV, counted from the valence-band top into the gap. With the Fermi level there, interstitial Ca (2+) costs nothing. This is with chemical potentials, counted from the elements at 0 K, of −5.39 eV for Ca, −6.75 eV for Al and −1.10 eV for O, in equilibrium with O₂ gas at 1000 K and 1 bar, solid Ca₅Al₆O₁₄ from the Materials Project and solid CaAl₂O₄ from the Materials Project.", "In that growth, with the Fermi level at the valence-band top, the formation energies, in the order in which the donors would pin it, are −2.14 eV for interstitial Ca (2+), −0.85 eV for Al on Ca (+), −2.28 eV for interstitial Al (3+), −1.89 eV for Ca on O (4+), −0.41 eV for the O vacancy (2+), 0.04 eV for Ca on O (3+, spin 1/2), 0.83 eV for interstitial Al (2+, spin 1/2), 2.47 eV for Al on O (4+, spin 1/2), 2.82 eV for Al on O (3+), 2.37 eV for Ca on O (2+), 1.28 eV for the O vacancy (+, spin 1/2), 5.40 eV for Al on O (2+, spin 1/2), 5.43 eV for O on Al (2+, spin 1/2), 2.96 eV for interstitial Ca (+, spin 1/2), 6.14 eV for O on Al (+) and 9.66 eV for Al on O (+). For Al on O (5+) there is only a rough estimate from PBEsol, by which it would pin the Fermi level later. Interstitial Ca (2+) has 4 O at 2.28 to 2.40 Å.", "n-type limit: −0.97 eV, counted from the conduction-band bottom into the gap, and so inside the band. Only with the Fermi level there would interstitial O (2−) cost nothing. This is with chemical potentials, counted from the elements at 0 K, of −0.94 eV for Ca, −0.07 eV for Al and −5.55 eV for O, in equilibrium with solid Ca₅Al₆O₁₄ from the Materials Project, solid CaAl₂O₄ from the Materials Project, solid CaAl₂ from the Materials Project and solid Ca₆Al₇O₁₆ from the Materials Project.", "In that growth, with the Fermi level at the conduction-band bottom, the formation energies, in the order in which the acceptors would pin it, are 1.93 eV for interstitial O (2−), 2.34 eV for the Ca vacancy (2−), 6.67 eV for O on Ca (4−), 1.71 eV for Ca on Al (−), 5.37 eV for the Al vacancy (3−), 5.52 eV for Al on O (3−), 9.49 eV for O on Al (5−), 4.89 eV for Al on O (2−, spin 1/2), 7.76 eV for O on Ca (3−, spin 1/2), 10.53 eV for O on Al (4−, spin 1/2), 7.33 eV for the Al vacancy (2−, spin 1/2), 7.43 eV for O on Ca (2−), 11.28 eV for O on Al (3−), 3.99 eV for Al on O (−), 12.91 eV for O on Al (2−, spin 1/2), 10.64 eV for O on Ca (−, spin 1/2) and 15.31 eV for O on Al (−). Where a defect costs more at a greater charge, by these energies it never takes that charge with the Fermi level in the gap. For the Ca vacancy (−) there is only a rough estimate from PBEsol, by which it would pin the Fermi level later. Interstitial O (2−) has 2 Al at 2.01 Å and 2 Ca at 2.34 Å.", "HSE06 often falls short in a gap this wide. DD-RSH-CAM, a hybrid whose exact exchange follows the crystal's screening in r²SCAN, puts the band edges 8.0 eV apart, by our DFT code and without spin–orbit coupling. In oxides that is often 0.5 eV or more too wide. With its edges in place of HSE06's, the same defects would give a p-type limit of 2.83 eV and an n-type limit of −0.30 eV. That can't be trusted across so large a difference, but the limits from HSE06 are probably too hopeful.", "O on Al (3+) is left out, since it doesn't hold that charge here, and takes electrons from the valence band or from distant atoms. Ca on O (2−) and Ca on O (−) are left out, since each doesn't hold that charge here, and gives electrons to the conduction band or to distant atoms. O on Ca (2+), O on Ca (4+), Ca on O (5+) and interstitial O (−) are left out, since each gave no energy, so a limit may in truth lie deeper in the gap. Whether a defect holds a charge was tested only in PBEsol or r²SCAN, so a state that is left out might be held with the Fermi level between r²SCAN's band edge and HSE06's. The n-type limit lies beyond r²SCAN's own band edge, so such a state could pin the Fermi level sooner. One of the runs for each of O on Al (3+), Ca on O (4+), Al on O (3+) and Al on O (5+) gave no usable energy, so a cheaper form may have been missed. A hole or an electron in a wide orbital that is made of a band's own states is taken to move with that band's edge from r²SCAN to HSE06. The formation energies above include that change, which is 0.28 eV for interstitial Ca (+, spin 1/2). Far inside a band, a charge state that wasn't calculated can form first. So may one that the defect doesn't hold at the band's edge. Such a limit can therefore be too hopeful, by up to about 1 eV.", "The remaining notes are on the crystal's structure and ground state.", "Learned potentials relaxed some other structures of this formula and put them higher, and DFT didn't calculate them, so one may still be lower."]}, "run_times": {"this_property": ["Our DFT code, r²SCAN single point (23 atoms, 3×3×3 k-mesh): 8 s on 4 vCPUs (AMD EPYC).", "Our DFT code, HSE06 single point with band energies (23 atoms, 3×3×3 k-mesh, bands at 1 k-point): 30 s on 16 vCPUs (AMD EPYC).", "Our DFT code, r²SCAN single point with band energies (23 atoms, 4×4×4 k-mesh, bands at 4 k-points): 10 s on 4 vCPUs (AMD EPYC).", "Our DFT code, r²SCAN DFPT Γ-point phonons, permittivity and Born charges with their ground state (23 atoms, 3×3×3 k-mesh, further k-points of its own for the field's response): 35 s on 16 vCPUs (AMD EPYC).", "pydefect, finite-size charge corrections, 100 runs: 2 to 4 s each on 4 vCPUs, summing to 3.8 min.", "Our DFT code, r²SCAN DFPT permittivity and Born charges with their ground state (23 atoms, 3×3×3 k-mesh, further k-points of its own for the field's response): 14 s on 16 vCPUs (AMD EPYC).", "Our DFT code, RPA@r²SCAN dielectric matrix at one q-point with its ground state (23 atoms, 1 k-point, 1,419 empty bands, 150 eV screening cutoff): 22 s on 16 vCPUs (AMD EPYC).", "Our DFT code, DD-RSH-CAM single point (23 atoms, 3×3×3 k-mesh): 42 s on 16 vCPUs (AMD EPYC).", "Our DFT code, DD-RSH-CAM's screened stand-in single point with band energies (23 atoms, 3×3×3 k-mesh, bands at 1 k-point): 42 s on 16 vCPUs (AMD EPYC).", "Its runs, timed or not, include those on the perfect crystal, and any on an element, but not those behind its hull of competing phases."]}}